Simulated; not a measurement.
{"material": "amorphous Si₀.₇Nb₀.₃O₁.₈₄N₀.₂ on 4H-SiC", "family": "amorphous insulators on GaN and silicon carbide", "design": {"channel": "4H-SiC", "host": "Si", "guest": "Nb", "share": 0.3, "nitrogen": 0.1}, "what": "one periodic stack of amorphous Si₀.₇Nb₀.₃O₁.₈₄N₀.₂ and 4H-SiC(0001), with two interfaces", "formula": "Nb10C120H24N8O73Si144", "method": "Quenched from the melt with the learned potential PET-MAD, and partly relaxed in r²SCAN with the channel's inner planes held. The barriers use this stack's line-up, HSE06 edges for the channel, and dielectric-dependent PBE0 edges for the vibrating glass. The channel is two mirrored halves, whose backs are capped with hydrogen and face each other across a gap.", "check_against_measurements": {"summary": "Barriers for holes were compared with 18 photoemission values from three groups, mostly of simple oxides on GaN. A change of insulator within one group's values was 0.63 eV off, against 1.03 eV for predicting no change, but among the metal oxides alone it was hardly better than predicting no change. Barriers for electrons failed the same check (1.6 eV off, no better than no change), and oxynitrides, the interface's own dipole and the other properties are unchecked.", "properties": {"barrier for holes": {"bar": "missed, with an error in a change of 0.63 eV, where 0.5 was allowed and predicting no change gives 1.03", "least_change_taken_as_resolved": "0.65 eV"}}, "failed": {"barrier for electrons": "an error in a change of 1.63 eV, against a bar of 0.50 and 1.60 for predicting no change"}}, "known_limit": "Against 12 measured cases on GaN and SiC, ten of this method's conduction edges were within about 0.8 eV, as often high as low. MgO's was about 3 eV too low, and that of an oxide of Al and Ti 1.5 eV too high. So a change in the barrier for electrons between insulators was no better than predicting none.", "caveats": ["By our own rule, a cell is partly crystallised if its cations' strongest Bragg peak is over half a perfect crystal's. Glassy ones have 0.15 to 0.4 of it, and some lie between.", "The hybrid's gaps of these glasses can miss those of real films by about 2 eV either way. Silica's is 9.9 eV against a measured 8.9 (Afanas'ev and Stesmans, 2000), and MgO's barriers on GaN are 2.3 eV for holes and 0.1 for electrons, against a measured 1.2 and 2.8 (Supardan and colleagues, 2019)."], "against_photoemission": "This very pair wasn't compared. In the check's SiO₂ on 4H-SiC, the insulator's conduction edge over the channel's valence edge is 0.13 eV above one group's measured value, and the barrier for holes is 0.88 eV above one group's measured value. Nitrogen moves the valence edge, and this design may miss by another amount.", "quench_ps": 13.8, "partly_crystallised": false, "strongest_bragg_peak_of_the_cations": 0.201, "barriers_ev": {"electrons": 1.233, "holes": 1.534}, "r2scan_gap_at_one_k_point_ev": 1.56, "largest_force_left_ev_angstrom": 0.032, "structure_from_learned_potential": {"lattice_angstrom": [[9.228, 5.328, 0.0], [-9.228, 5.328, 0.0], [0.0, 0.0, 46.395]], "sites_fractional": [["Si", 0.0007, 0.5042, 0.5919], ["Si", 0.168, 0.844, 0.5896], ["Si", 1.0, 0.004, 0.591], ["Si", 0.168, 0.3416, 0.5902], ["Si", 0.3339, 0.6732, 0.5872], ["Si", 0.336, 0.1791, 0.593], ["Si", 0.4982, 0.5094, 0.5914], ["Si", 0.6703, 0.845, 0.5904], ["Si", 0.4953, 0.0021, 0.5905], ["Si", 0.6693, 0.3426, 0.5917], ["Si", 0.8401, 0.6763, 0.592], ["Si", 0.8346, 0.1734, 0.5909], ["C", 0.1655, 0.6733, 0.5772], ["C", 0.3352, 0.0108, 0.5773], ["C", 0.1677, 0.1725, 0.5786], ["C", 0.3337, 0.5048, 0.5753], ["C", 0.5019, 0.8405, 0.5762], ["C", 0.502, 0.3422, 0.5787], ["C", 0.6695, 0.6738, 0.5792], ["C", 0.8372, 0.0087, 0.5769], ["C", 0.6651, 0.1712, 0.5784], ["C", 0.8351, 0.5071, 0.5779], ["C", 0.0006, 0.8395, 0.5762], ["C", 0.0005, 0.3382, 0.5773], ["Si", 0.1655, 0.6673, 0.5364], ["Si", 0.3338, 0.0025, 0.5365], ["Si", 0.1669, 0.1674, 0.537], ["Si", 0.3334, 0.5002, 0.5356], ["Si", 0.5007, 0.8349, 0.5359], ["Si", 0.5002, 0.3347, 0.5371], ["Si", 0.6672, 0.6676, 0.5372], ["Si", 0.8344, 0.0017, 0.5364], ["Si", 0.6662, 0.1674, 0.5369], ["Si", 0.8337, 0.5015, 0.5369], ["Si", 0.9997, 0.8339, 0.5361], ["Si", 0.0, 0.334, 0.5366], ["C", 0.1667, 0.5, 0.5229], ["C", 0.3333, 0.8333, 0.5229], ["C", 0.1667, 1.0, 0.5229], ["C", 0.3333, 0.3333, 0.5229], ["C", 0.5, 0.6667, 0.5229], ["C", 0.5, 0.1667, 0.5229], ["C", 0.6667, 0.5, 0.5229], ["C", 0.8333, 0.8333, 0.5229], ["C", 0.6667, 1.0, 0.5229], ["C", 0.8333, 0.3333, 0.5229], ["C", 0.0, 0.6667, 0.5229], ["C", 0.0, 0.1667, 0.5229], ["Si", 0.1667, 0.5, 0.4821], ["Si", 0.3333, 0.8333, 0.4821], ["Si", 0.1667, 1.0, 0.4821], ["Si", 0.3333, 0.3333, 0.4821], ["Si", 0.5, 0.6667, 0.4821], ["Si", 0.5, 0.1667, 0.4821], ["Si", 0.6667, 0.5, 0.4821], ["Si", 0.8333, 0.8333, 0.4821], ["Si", 0.6667, 1.0, 0.4821], ["Si", 0.8333, 0.3333, 0.4821], ["Si", 0.0, 0.6667, 0.4821], ["Si", 0.0, 0.1667, 0.4821], ["C", 0.1667, 0.6667, 0.4685], ["C", 0.3333, 0.0, 0.4685], ["C", 0.1667, 0.1667, 0.4685], ["C", 0.3333, 0.5, 0.4685], ["C", 0.5, 0.8333, 0.4685], ["C", 0.5, 0.3333, 0.4685], ["C", 0.6667, 0.6667, 0.4685], ["C", 0.8333, 0.0, 0.4685], ["C", 0.6667, 0.1667, 0.4685], ["C", 0.8333, 0.5, 0.4685], ["C", 0.0, 0.8333, 0.4685], ["C", 0.0, 0.3333, 0.4685], ["Si", 0.1667, 0.6667, 0.4278], ["Si", 0.3333, 0.0, 0.4278], ["Si", 0.1667, 0.1667, 0.4278], ["Si", 0.3333, 0.5, 0.4278], ["Si", 0.5, 0.8333, 0.4278], ["Si", 0.5, 0.3333, 0.4278], ["Si", 0.6667, 0.6667, 0.4278], ["Si", 0.8333, 0.0, 0.4278], ["Si", 0.6667, 0.1667, 0.4278], ["Si", 0.8333, 0.5, 0.4278], ["Si", 0.0, 0.8333, 0.4278], ["Si", 0.0, 0.3333, 0.4278], ["C", 1.0, 0.5, 0.4144], ["C", 0.1667, 0.8333, 0.4144], ["C", 0.0, 0.0, 0.4144], ["C", 0.1667, 0.3333, 0.4144], ["C", 0.3333, 0.6667, 0.4144], ["C", 0.3333, 0.1667, 0.4144], ["C", 0.5, 0.5, 0.4144], ["C", 0.6667, 0.8333, 0.4144], ["C", 0.5, 1.0, 0.4144], ["C", 0.6667, 0.3333, 0.4144], ["C", 0.8333, 0.6667, 0.4144], ["C", 0.8333, 0.1667, 0.4144], ["Si", 1.0, 0.5, 0.3736], ["Si", 0.1667, 0.8333, 0.3736], ["Si", 0.0, 0.0, 0.3736], ["Si", 0.1667, 0.3333, 0.3736], ["Si", 0.3333, 0.6667, 0.3736], ["Si", 0.3333, 0.1667, 0.3736], ["Si", 0.5, 0.5, 0.3736], ["Si", 0.6667, 0.8333, 0.3736], ["Si", 0.5, 1.0, 0.3736], ["Si", 0.6667, 0.3333, 0.3736], ["Si", 0.8333, 0.6667, 0.3736], ["Si", 0.8333, 0.1667, 0.3736], ["C", 0.1667, 0.6667, 0.36], ["C", 0.3333, 0.0, 0.36], ["C", 0.1667, 0.1667, 0.36], ["C", 0.3333, 0.5, 0.36], ["C", 0.5, 0.8333, 0.36], ["C", 0.5, 0.3333, 0.36], ["C", 0.6667, 0.6667, 0.36], ["C", 0.8333, 0.0, 0.36], ["C", 0.6667, 0.1667, 0.36], ["C", 0.8333, 0.5, 0.36], ["C", 0.0, 0.8333, 0.36], ["C", 0.0, 0.3333, 0.36], ["H", 0.1667, 0.6667, 0.3369], ["H", 0.3333, 0.0, 0.3369], ["H", 0.1667, 0.1667, 0.3369], ["H", 0.3333, 0.5, 0.3369], ["H", 0.5, 0.8333, 0.3369], ["H", 0.5, 0.3333, 0.3369], ["H", 0.6667, 0.6667, 0.3369], ["H", 0.8333, 0.0, 0.3369], ["H", 0.6667, 0.1667, 0.3369], ["H", 0.8333, 0.5, 0.3369], ["H", 0.0, 0.8333, 0.3369], ["H", 0.0, 0.3333, 0.3369], ["Si", 0.002, 0.5023, 0.9999], ["Si", 0.1607, 0.8324, 0.001], ["Si", 0.0011, 0.0044, 0.0013], ["Si", 0.1664, 0.3339, 0.0015], ["Si", 0.3328, 0.6684, 0.0002], ["Si", 0.33, 0.1673, 0.9997], ["Si", 0.5028, 0.5034, 0.0009], ["Si", 0.6662, 0.8323, 0.0003], ["Si", 0.4943, 0.9928, 0.9971], ["Si", 0.6686, 0.336, 0.9969], ["Si", 0.8344, 0.67, 0.0018], ["Si", 0.8318, 0.1694, 0.0], ["C", 0.1666, 0.6685, 0.0138], ["C", 0.3318, 0.9998, 0.0119], ["C", 0.1671, 0.1683, 0.0152], ["C", 0.3339, 0.5017, 0.0132], ["C", 0.5005, 0.8336, 0.0132], ["C", 0.5007, 0.3333, 0.0119], ["C", 0.668, 0.6687, 0.015], ["C", 0.8318, 0.0016, 0.0128], ["C", 0.6614, 0.1652, 0.0115], ["C", 0.8332, 0.5011, 0.0129], ["C", 0.9982, 0.8363, 0.0146], ["C", 0.9994, 0.3345, 0.0138], ["Si", 0.1666, 0.6669, 0.0544], ["Si", 0.3336, 0.0001, 0.0537], ["Si", 0.1669, 0.1669, 0.055], ["Si", 0.3335, 0.5004, 0.0543], ["Si", 0.5003, 0.8338, 0.054], ["Si", 0.5005, 0.3331, 0.0536], ["Si", 0.6669, 0.6671, 0.055], ["Si", 0.8328, 0.0004, 0.0541], ["Si", 0.6651, 0.1663, 0.0533], ["Si", 0.8329, 0.4996, 0.054], ["Si", 0.9997, 0.8339, 0.0549], ["Si", 0.9997, 0.3335, 0.0544], ["C", 0.1667, 0.5, 0.0677], ["C", 0.3333, 0.8333, 0.0677], ["C", 0.1667, 1.0, 0.0677], ["C", 0.3333, 0.3333, 0.0677], ["C", 0.5, 0.6667, 0.0677], ["C", 0.5, 0.1667, 0.0677], ["C", 0.6667, 0.5, 0.0677], ["C", 0.8333, 0.8333, 0.0677], ["C", 0.6667, 1.0, 0.0677], ["C", 0.8333, 0.3333, 0.0677], ["C", 0.0, 0.6667, 0.0677], ["C", 0.0, 0.1667, 0.0677], ["Si", 0.1667, 0.5, 0.1085], ["Si", 0.3333, 0.8333, 0.1085], ["Si", 0.1667, 1.0, 0.1085], ["Si", 0.3333, 0.3333, 0.1085], ["Si", 0.5, 0.6667, 0.1085], ["Si", 0.5, 0.1667, 0.1085], ["Si", 0.6667, 0.5, 0.1085], ["Si", 0.8333, 0.8333, 0.1085], ["Si", 0.6667, 1.0, 0.1085], ["Si", 0.8333, 0.3333, 0.1085], ["Si", 0.0, 0.6667, 0.1085], ["Si", 0.0, 0.1667, 0.1085], ["C", 0.1667, 0.6667, 0.1221], ["C", 0.3333, 0.0, 0.1221], ["C", 0.1667, 0.1667, 0.1221], ["C", 0.3333, 0.5, 0.1221], ["C", 0.5, 0.8333, 0.1221], ["C", 0.5, 0.3333, 0.1221], ["C", 0.6667, 0.6667, 0.1221], ["C", 0.8333, 0.0, 0.1221], ["C", 0.6667, 0.1667, 0.1221], ["C", 0.8333, 0.5, 0.1221], ["C", 0.0, 0.8333, 0.1221], ["C", 0.0, 0.3333, 0.1221], ["Si", 0.1667, 0.6667, 0.1628], ["Si", 0.3333, 0.0, 0.1628], ["Si", 0.1667, 0.1667, 0.1628], ["Si", 0.3333, 0.5, 0.1628], ["Si", 0.5, 0.8333, 0.1628], ["Si", 0.5, 0.3333, 0.1628], ["Si", 0.6667, 0.6667, 0.1628], ["Si", 0.8333, 0.0, 0.1628], ["Si", 0.6667, 0.1667, 0.1628], ["Si", 0.8333, 0.5, 0.1628], ["Si", 0.0, 0.8333, 0.1628], ["Si", 0.0, 0.3333, 0.1628], ["C", 1.0, 0.5, 0.1763], ["C", 0.1667, 0.8333, 0.1763], ["C", 0.0, 0.0, 0.1763], ["C", 0.1667, 0.3333, 0.1763], ["C", 0.3333, 0.6667, 0.1763], ["C", 0.3333, 0.1667, 0.1763], ["C", 0.5, 0.5, 0.1763], ["C", 0.6667, 0.8333, 0.1763], ["C", 0.5, 1.0, 0.1763], ["C", 0.6667, 0.3333, 0.1763], ["C", 0.8333, 0.6667, 0.1763], ["C", 0.8333, 0.1667, 0.1763], ["Si", 1.0, 0.5, 0.2171], ["Si", 0.1667, 0.8333, 0.2171], ["Si", 0.0, 0.0, 0.2171], ["Si", 0.1667, 0.3333, 0.2171], ["Si", 0.3333, 0.6667, 0.2171], ["Si", 0.3333, 0.1667, 0.2171], ["Si", 0.5, 0.5, 0.2171], ["Si", 0.6667, 0.8333, 0.2171], ["Si", 0.5, 1.0, 0.2171], ["Si", 0.6667, 0.3333, 0.2171], ["Si", 0.8333, 0.6667, 0.2171], ["Si", 0.8333, 0.1667, 0.2171], ["C", 0.1667, 0.6667, 0.2307], ["C", 0.3333, 0.0, 0.2307], ["C", 0.1667, 0.1667, 0.2307], ["C", 0.3333, 0.5, 0.2307], ["C", 0.5, 0.8333, 0.2307], ["C", 0.5, 0.3333, 0.2307], ["C", 0.6667, 0.6667, 0.2307], ["C", 0.8333, 0.0, 0.2307], ["C", 0.6667, 0.1667, 0.2307], ["C", 0.8333, 0.5, 0.2307], ["C", 0.0, 0.8333, 0.2307], ["C", 0.0, 0.3333, 0.2307], ["H", 0.1667, 0.6667, 0.2537], ["H", 0.3333, 0.0, 0.2537], ["H", 0.1667, 0.1667, 0.2537], ["H", 0.3333, 0.5, 0.2537], ["H", 0.5, 0.8333, 0.2537], ["H", 0.5, 0.3333, 0.2537], ["H", 0.6667, 0.6667, 0.2537], ["H", 0.8333, 0.0, 0.2537], ["H", 0.6667, 0.1667, 0.2537], ["H", 0.8333, 0.5, 0.2537], ["H", 0.0, 0.8333, 0.2537], ["H", 0.0, 0.3333, 0.2537], ["N", 0.6552, 0.2462, 0.9026], ["O", 0.4705, 0.5164, 0.6266], ["O", 0.8284, 0.0179, 0.6826], ["O", 0.1429, 0.9878, 0.8638], ["O", 0.3911, 0.3041, 0.8592], ["Si", 0.7135, 0.1857, 0.7526], ["O", 0.6877, 0.5845, 0.8258], ["O", 0.1834, 0.1802, 0.8206], ["O", 0.971, 0.0015, 0.7248], ["O", 0.697, 0.0646, 0.8632], ["Si", 0.3201, 0.9237, 0.6471], ["O", 0.7131, 0.5315, 0.7114], ["Si", 0.7078, 0.6398, 0.7931], ["O", 0.5439, 0.6155, 0.6964], ["O", 0.6872, 0.3457, 0.9612], ["O", 0.6789, 0.8581, 0.7261], ["N", 0.999, 0.4991, 0.963], ["O", 0.6797, 0.6405, 0.9189], ["Si", 0.868, 0.9102, 0.7949], ["O", 0.2797, 0.3023, 0.7717], ["O", 0.001, 0.0537, 0.7796], ["O", 0.0669, 0.3275, 0.7902], ["O", 0.89, 0.4653, 0.6889], ["O", 0.3861, 0.7328, 0.7139], ["N", 0.6825, 0.7889, 0.7889], ["Si", 0.4328, 0.4557, 0.7655], ["O", 0.306, 0.5547, 0.67], ["Si", 0.1601, 0.1709, 0.9529], ["O", 0.532, 0.5276, 0.9662], ["O", 0.8736, 0.5353, 0.9196], ["Nb", 0.868, 0.3462, 0.9406], ["O", 0.4748, 0.6327, 0.7509], ["Nb", 0.133, 0.0011, 0.7075], ["O", 0.9411, 0.5973, 0.7443], ["N", 0.2414, 0.9801, 0.7352], ["O", 0.4687, 0.9791, 0.6264], ["O", 0.5482, 0.6253, 0.8659], ["O", 0.1275, 0.8217, 0.9662], ["Nb", 0.3451, 0.9492, 0.7711], ["O", 0.1876, 0.3679, 0.6256], ["O", 0.7836, 0.2332, 0.7846], ["O", 0.4324, 0.8241, 0.7833], ["O", 0.8333, 0.187, 0.9648], ["O", 0.9573, 0.5096, 0.7976], ["Nb", 0.8295, 0.3661, 0.6522], ["Si", 0.931, 0.3427, 0.8019], ["O", 0.5288, 0.8438, 0.6702], ["O", 0.4714, 0.9586, 0.9621], ["O", 0.8096, 0.1285, 0.7351], ["O", 0.402, 0.6468, 0.9131], ["Si", 0.9856, 0.9375, 0.8783], ["O", 0.344, 0.2031, 0.6284], ["O", 0.8252, 0.1761, 0.6266], ["Si", 0.8519, 0.1051, 0.8483], ["Si", 0.3639, 0.7228, 0.6794], ["Si", 0.0663, 0.2399, 0.8967], ["O", 0.6819, 0.8765, 0.6246], ["O", 0.6029, 0.4974, 0.7742], ["Si", 0.3241, 0.5195, 0.637], ["O", 0.0005, 0.8625, 0.9101], ["O", 0.0322, 0.8605, 0.6757], ["O", 0.4393, 0.3977, 0.7316], ["Nb", 0.6942, 0.0078, 0.6555], ["O", 0.8503, 0.9915, 0.8245], ["N", 0.1701, 0.8704, 0.6262], ["N", 0.8934, 0.7477, 0.7887], ["O", 0.3342, 0.6633, 0.6222], ["O", 0.4576, 0.3827, 0.9131], ["O", 0.6916, 0.1674, 0.6704], ["O", 0.7396, 0.3266, 0.7352], ["O", 0.304, 0.1673, 0.9644], ["Si", 0.9884, 0.6578, 0.7779], ["O", 0.4549, 0.0859, 0.8602], ["Si", 0.5277, 0.7162, 0.72], ["O", 0.3485, 0.0577, 0.802], ["O", 0.8451, 0.7958, 0.8644], ["Si", 0.1324, 0.2176, 0.7905], ["Nb", 0.6584, 0.4177, 0.91], ["O", 0.6783, 0.3517, 0.6273], ["Si", 0.4987, 0.719, 0.784], ["N", 0.9602, 0.0903, 0.876], ["Nb", 0.3103, 0.1329, 0.8426], ["Si", 0.8282, 0.4833, 0.7205], ["Si", 0.5782, 0.0883, 0.8812], ["Nb", 0.4064, 0.4966, 0.8916], ["O", 0.2656, 0.7858, 0.6683], ["O", 0.206, 0.3851, 0.8828], ["O", 0.8717, 0.7025, 0.6274], ["Si", 0.6722, 0.6694, 0.9517], ["O", 0.4978, 0.9475, 0.9037], ["O", 0.0191, 0.0259, 0.9661], ["O", 0.1971, 0.7509, 0.9186], ["O", 0.1598, 0.7752, 0.7787], ["O", 0.3319, 0.6773, 0.9653], ["O", 0.1664, 0.3163, 0.9663], ["Nb", 0.0188, 0.7259, 0.9327], ["Si", 0.5438, 0.466, 0.7043], ["O", 0.9084, 0.2687, 0.8347], ["O", 0.6674, 0.8115, 0.9645], ["Si", 0.8246, 0.0062, 0.7178], ["O", 0.2227, 0.1739, 0.6835], ["N", 0.9803, 0.4804, 0.6283], ["Si", 0.3624, 0.2075, 0.6636], ["O", 0.3673, 0.058, 0.6694], ["O", 0.1416, 0.1773, 0.919], ["O", 0.4167, 0.5525, 0.7962], ["O", 0.4959, 0.3542, 0.6769], ["O", 0.5411, 0.0738, 0.7552], ["Nb", 0.3872, 0.803, 0.9316], ["O", 0.996, 0.9849, 0.6264], ["Si", 0.0113, 0.8509, 0.6411], ["O", 0.7094, 0.5041, 0.8741], ["O", 0.9723, 0.3028, 0.9122], ["O", 0.8285, 0.6835, 0.9655], ["Si", 0.7047, 0.6379, 0.8581]]}, "structure_after_r2scan": {"lattice_angstrom": [[9.228, 5.328, 0.0], [-9.228, 5.328, 0.0], [0.0, 0.0, 46.395]], "sites_fractional": [["Si", 0.9999, 0.4998, 0.5917], ["Si", 0.168, 0.8376, 0.5895], ["Si", 0.0008, 0.9989, 0.5911], ["Si", 0.1679, 0.337, 0.5901], ["Si", 0.3338, 0.6678, 0.5875], ["Si", 0.3358, 0.1731, 0.5929], ["Si", 0.4984, 0.5045, 0.5911], ["Si", 0.6698, 0.8402, 0.5901], ["Si", 0.4939, 0.9957, 0.5908], ["Si", 0.6693, 0.3373, 0.5918], ["Si", 0.8389, 0.6716, 0.5915], ["Si", 0.8352, 0.1685, 0.5911], ["C", 0.166, 0.6686, 0.577], ["C", 0.3349, 0.0061, 0.5774], ["C", 0.1678, 0.1684, 0.5787], ["C", 0.3337, 0.5007, 0.5752], ["C", 0.501, 0.8356, 0.5762], ["C", 0.5019, 0.3376, 0.5788], ["C", 0.6689, 0.6697, 0.5788], ["C", 0.8378, 0.0045, 0.577], ["C", 0.6648, 0.1659, 0.5787], ["C", 0.8342, 0.5029, 0.5777], ["C", 0.0012, 0.8353, 0.5761], ["C", 0.0005, 0.3341, 0.5772], ["Si", 0.1656, 0.6664, 0.5364], ["Si", 0.3338, 0.0017, 0.5366], ["Si", 0.1668, 0.1666, 0.5371], ["Si", 0.3333, 0.4996, 0.5356], ["Si", 0.5004, 0.834, 0.536], ["Si", 0.5003, 0.334, 0.5372], ["Si", 0.6671, 0.6668, 0.5371], ["Si", 0.8347, 0.0012, 0.5365], ["Si", 0.6659, 0.1662, 0.5371], ["Si", 0.8335, 0.5007, 0.5369], ["Si", 0.9999, 0.8334, 0.5361], ["Si", 1.0, 0.3333, 0.5366], ["C", 0.1667, 0.5, 0.5229], ["C", 0.3333, 0.8333, 0.5229], ["C", 0.1667, 1.0, 0.5229], ["C", 0.3333, 0.3333, 0.5229], ["C", 0.5, 0.6667, 0.5229], ["C", 0.5, 0.1667, 0.5229], ["C", 0.6667, 0.5, 0.5229], ["C", 0.8333, 0.8333, 0.5229], ["C", 0.6667, 1.0, 0.5229], ["C", 0.8333, 0.3333, 0.5229], ["C", 0.0, 0.6667, 0.5229], ["C", 0.0, 0.1667, 0.5229], ["Si", 0.1667, 0.5, 0.4821], ["Si", 0.3333, 0.8333, 0.4821], ["Si", 0.1667, 1.0, 0.4821], ["Si", 0.3333, 0.3333, 0.4821], ["Si", 0.5, 0.6667, 0.4821], ["Si", 0.5, 0.1667, 0.4821], ["Si", 0.6667, 0.5, 0.4821], ["Si", 0.8333, 0.8333, 0.4821], ["Si", 0.6667, 1.0, 0.4821], ["Si", 0.8333, 0.3333, 0.4821], ["Si", 0.0, 0.6667, 0.4821], ["Si", 0.0, 0.1667, 0.4821], ["C", 0.1667, 0.6667, 0.4685], ["C", 0.3333, 0.0, 0.4685], ["C", 0.1667, 0.1667, 0.4685], ["C", 0.3333, 0.5, 0.4685], ["C", 0.5, 0.8333, 0.4685], ["C", 0.5, 0.3333, 0.4685], ["C", 0.6667, 0.6667, 0.4685], ["C", 0.8333, 0.0, 0.4685], ["C", 0.6667, 0.1667, 0.4685], ["C", 0.8333, 0.5, 0.4685], ["C", 0.0, 0.8333, 0.4685], ["C", 0.0, 0.3333, 0.4685], ["Si", 0.1667, 0.6667, 0.4278], ["Si", 0.3333, 0.0, 0.4278], ["Si", 0.1667, 0.1667, 0.4278], ["Si", 0.3333, 0.5, 0.4278], ["Si", 0.5, 0.8333, 0.4278], ["Si", 0.5, 0.3333, 0.4278], ["Si", 0.6667, 0.6667, 0.4278], ["Si", 0.8333, 0.0, 0.4278], ["Si", 0.6667, 0.1667, 0.4278], ["Si", 0.8333, 0.5, 0.4278], ["Si", 0.0, 0.8333, 0.4278], ["Si", 0.0, 0.3333, 0.4278], ["C", 1.0, 0.5, 0.4144], ["C", 0.1667, 0.8333, 0.4144], ["C", 0.0, 0.0, 0.4144], ["C", 0.1667, 0.3333, 0.4144], ["C", 0.3333, 0.6667, 0.4144], ["C", 0.3333, 0.1667, 0.4144], ["C", 0.5, 0.5, 0.4144], ["C", 0.6667, 0.8333, 0.4144], ["C", 0.5, 1.0, 0.4144], ["C", 0.6667, 0.3333, 0.4144], ["C", 0.8333, 0.6667, 0.4144], ["C", 0.8333, 0.1667, 0.4144], ["Si", 1.0, 0.5, 0.3736], ["Si", 0.1667, 0.8333, 0.3736], ["Si", 0.0, 0.0, 0.3736], ["Si", 0.1667, 0.3333, 0.3736], ["Si", 0.3333, 0.6667, 0.3736], ["Si", 0.3333, 0.1667, 0.3736], ["Si", 0.5, 0.5, 0.3736], ["Si", 0.6667, 0.8333, 0.3736], ["Si", 0.5, 1.0, 0.3736], ["Si", 0.6667, 0.3333, 0.3736], ["Si", 0.8333, 0.6667, 0.3736], ["Si", 0.8333, 0.1667, 0.3736], ["C", 0.1667, 0.6667, 0.36], ["C", 0.3333, 0.0, 0.36], ["C", 0.1667, 0.1667, 0.36], ["C", 0.3333, 0.5, 0.36], ["C", 0.5, 0.8333, 0.36], ["C", 0.5, 0.3333, 0.36], ["C", 0.6667, 0.6667, 0.36], ["C", 0.8333, 0.0, 0.36], ["C", 0.6667, 0.1667, 0.36], ["C", 0.8333, 0.5, 0.36], ["C", 0.0, 0.8333, 0.36], ["C", 0.0, 0.3333, 0.36], ["H", 0.1667, 0.6667, 0.3369], ["H", 0.3333, 0.0, 0.3369], ["H", 0.1667, 0.1667, 0.3369], ["H", 0.3333, 0.5, 0.3369], ["H", 0.5, 0.8333, 0.3369], ["H", 0.5, 0.3333, 0.3369], ["H", 0.6667, 0.6667, 0.3369], ["H", 0.8333, 0.0, 0.3369], ["H", 0.6667, 0.1667, 0.3369], ["H", 0.8333, 0.5, 0.3369], ["H", 0.0, 0.8333, 0.3369], ["H", 0.0, 0.3333, 0.3369], ["Si", 0.0024, 0.4986, 0.9992], ["Si", 0.1595, 0.8281, 0.001], ["Si", 0.9999, 0.9998, 0.0014], ["Si", 0.1661, 0.3291, 0.0011], ["Si", 0.3319, 0.6639, 0.0008], ["Si", 0.3299, 0.1629, 0.0004], ["Si", 0.5002, 0.4984, 0.0013], ["Si", 0.6643, 0.8277, 0.0001], ["Si", 0.4924, 0.9884, 0.9974], ["Si", 0.668, 0.3322, 0.996], ["Si", 0.8315, 0.6654, 0.0011], ["Si", 0.8312, 0.1657, 0.9998], ["C", 0.1655, 0.6647, 0.0139], ["C", 0.3305, 0.9957, 0.0124], ["C", 0.1662, 0.1644, 0.0154], ["C", 0.3321, 0.4971, 0.0136], ["C", 0.5001, 0.8302, 0.0134], ["C", 0.5006, 0.3299, 0.012], ["C", 0.6664, 0.6648, 0.0149], ["C", 0.8304, 0.9978, 0.0125], ["C", 0.661, 0.1621, 0.011], ["C", 0.8329, 0.4977, 0.0122], ["C", 0.9961, 0.8316, 0.0143], ["C", 0.9992, 0.3311, 0.0134], ["Si", 0.1662, 0.6661, 0.0544], ["Si", 0.3331, 0.9992, 0.0538], ["Si", 0.1667, 0.1664, 0.055], ["Si", 0.333, 0.4994, 0.0544], ["Si", 0.5004, 0.8332, 0.0541], ["Si", 0.5007, 0.3324, 0.0536], ["Si", 0.6668, 0.6666, 0.0549], ["Si", 0.8325, 0.9996, 0.054], ["Si", 0.6649, 0.1658, 0.0531], ["Si", 0.8329, 0.4991, 0.0536], ["Si", 0.9992, 0.833, 0.0547], ["Si", 0.9998, 0.3331, 0.0541], ["C", 0.1667, 0.5, 0.0677], ["C", 0.3333, 0.8333, 0.0677], ["C", 0.1667, 1.0, 0.0677], ["C", 0.3333, 0.3333, 0.0677], ["C", 0.5, 0.6667, 0.0677], ["C", 0.5, 0.1667, 0.0677], ["C", 0.6667, 0.5, 0.0677], ["C", 0.8333, 0.8333, 0.0677], ["C", 0.6667, 1.0, 0.0677], ["C", 0.8333, 0.3333, 0.0677], ["C", 0.0, 0.6667, 0.0677], ["C", 0.0, 0.1667, 0.0677], ["Si", 0.1667, 0.5, 0.1085], ["Si", 0.3333, 0.8333, 0.1085], ["Si", 0.1667, 1.0, 0.1085], ["Si", 0.3333, 0.3333, 0.1085], ["Si", 0.5, 0.6667, 0.1085], ["Si", 0.5, 0.1667, 0.1085], ["Si", 0.6667, 0.5, 0.1085], ["Si", 0.8333, 0.8333, 0.1085], ["Si", 0.6667, 1.0, 0.1085], ["Si", 0.8333, 0.3333, 0.1085], ["Si", 0.0, 0.6667, 0.1085], ["Si", 0.0, 0.1667, 0.1085], ["C", 0.1667, 0.6667, 0.1221], ["C", 0.3333, 0.0, 0.1221], ["C", 0.1667, 0.1667, 0.1221], ["C", 0.3333, 0.5, 0.1221], ["C", 0.5, 0.8333, 0.1221], ["C", 0.5, 0.3333, 0.1221], ["C", 0.6667, 0.6667, 0.1221], ["C", 0.8333, 0.0, 0.1221], ["C", 0.6667, 0.1667, 0.1221], ["C", 0.8333, 0.5, 0.1221], ["C", 0.0, 0.8333, 0.1221], ["C", 0.0, 0.3333, 0.1221], ["Si", 0.1667, 0.6667, 0.1628], ["Si", 0.3333, 0.0, 0.1628], ["Si", 0.1667, 0.1667, 0.1628], ["Si", 0.3333, 0.5, 0.1628], ["Si", 0.5, 0.8333, 0.1628], ["Si", 0.5, 0.3333, 0.1628], ["Si", 0.6667, 0.6667, 0.1628], ["Si", 0.8333, 0.0, 0.1628], ["Si", 0.6667, 0.1667, 0.1628], ["Si", 0.8333, 0.5, 0.1628], ["Si", 0.0, 0.8333, 0.1628], ["Si", 0.0, 0.3333, 0.1628], ["C", 1.0, 0.5, 0.1763], ["C", 0.1667, 0.8333, 0.1763], ["C", 0.0, 0.0, 0.1763], ["C", 0.1667, 0.3333, 0.1763], ["C", 0.3333, 0.6667, 0.1763], ["C", 0.3333, 0.1667, 0.1763], ["C", 0.5, 0.5, 0.1763], ["C", 0.6667, 0.8333, 0.1763], ["C", 0.5, 1.0, 0.1763], ["C", 0.6667, 0.3333, 0.1763], ["C", 0.8333, 0.6667, 0.1763], ["C", 0.8333, 0.1667, 0.1763], ["Si", 1.0, 0.5, 0.2171], ["Si", 0.1667, 0.8333, 0.2171], ["Si", 0.0, 0.0, 0.2171], ["Si", 0.1667, 0.3333, 0.2171], ["Si", 0.3333, 0.6667, 0.2171], ["Si", 0.3333, 0.1667, 0.2171], ["Si", 0.5, 0.5, 0.2171], ["Si", 0.6667, 0.8333, 0.2171], ["Si", 0.5, 1.0, 0.2171], ["Si", 0.6667, 0.3333, 0.2171], ["Si", 0.8333, 0.6667, 0.2171], ["Si", 0.8333, 0.1667, 0.2171], ["C", 0.1667, 0.6667, 0.2307], ["C", 0.3333, 0.0, 0.2307], ["C", 0.1667, 0.1667, 0.2307], ["C", 0.3333, 0.5, 0.2307], ["C", 0.5, 0.8333, 0.2307], ["C", 0.5, 0.3333, 0.2307], ["C", 0.6667, 0.6667, 0.2307], ["C", 0.8333, 0.0, 0.2307], ["C", 0.6667, 0.1667, 0.2307], ["C", 0.8333, 0.5, 0.2307], ["C", 0.0, 0.8333, 0.2307], ["C", 0.0, 0.3333, 0.2307], ["H", 0.1667, 0.6667, 0.2537], ["H", 0.3333, 0.0, 0.2537], ["H", 0.1667, 0.1667, 0.2537], ["H", 0.3333, 0.5, 0.2537], ["H", 0.5, 0.8333, 0.2537], ["H", 0.5, 0.3333, 0.2537], ["H", 0.6667, 0.6667, 0.2537], ["H", 0.8333, 0.0, 0.2537], ["H", 0.6667, 0.1667, 0.2537], ["H", 0.8333, 0.5, 0.2537], ["H", 0.0, 0.8333, 0.2537], ["H", 0.0, 0.3333, 0.2537], ["N", 0.6636, 0.2182, 0.9029], ["O", 0.471, 0.5088, 0.6263], ["O", 0.8357, 0.0023, 0.6826], ["O", 0.1452, 0.9455, 0.8644], ["O", 0.4003, 0.2552, 0.8568], ["Si", 0.7152, 0.1482, 0.7526], ["O", 0.6919, 0.5436, 0.8278], ["O", 0.1828, 0.1324, 0.8204], ["O", 0.9851, 0.9806, 0.7239], ["O", 0.7095, 0.0337, 0.8646], ["Si", 0.3158, 0.9034, 0.6473], ["O", 0.7162, 0.498, 0.7121], ["Si", 0.7085, 0.5942, 0.7946], ["O", 0.5463, 0.5841, 0.6962], ["O", 0.6856, 0.3394, 0.9601], ["O", 0.6944, 0.8259, 0.7252], ["N", 0.0046, 0.4959, 0.9619], ["O", 0.6503, 0.6226, 0.9184], ["Si", 0.8682, 0.865, 0.7959], ["O", 0.2815, 0.2557, 0.7715], ["O", 0.0009, 0.0049, 0.7797], ["O", 0.0655, 0.2777, 0.7893], ["O", 0.8928, 0.4306, 0.6893], ["O", 0.4006, 0.7133, 0.7151], ["N", 0.6825, 0.7432, 0.7908], ["Si", 0.4332, 0.4123, 0.766], ["O", 0.3114, 0.5429, 0.6703], ["Si", 0.1627, 0.1607, 0.9534], ["O", 0.5251, 0.5186, 0.9666], ["O", 0.8707, 0.5109, 0.9194], ["Nb", 0.8848, 0.3367, 0.9383], ["O", 0.4889, 0.6009, 0.7506], ["Nb", 0.1462, 0.981, 0.7064], ["O", 0.9424, 0.5551, 0.7445], ["N", 0.2491, 0.9496, 0.7345], ["O", 0.463, 0.965, 0.6265], ["O", 0.55, 0.6023, 0.8654], ["O", 0.1255, 0.8107, 0.9662], ["Nb", 0.3461, 0.9093, 0.7693], ["O", 0.1874, 0.3616, 0.6254], ["O", 0.7849, 0.1951, 0.7847], ["O", 0.4347, 0.7828, 0.7827], ["O", 0.837, 0.183, 0.9643], ["O", 0.9656, 0.4694, 0.7972], ["Nb", 0.8323, 0.3485, 0.651], ["Si", 0.9356, 0.302, 0.8013], ["O", 0.5357, 0.8284, 0.6709], ["O", 0.466, 0.9516, 0.9625], ["O", 0.8164, 0.0963, 0.7356], ["O", 0.403, 0.6351, 0.9152], ["Si", 0.9917, 0.908, 0.8784], ["O", 0.3427, 0.1891, 0.6286], ["O", 0.8311, 0.1707, 0.627], ["Si", 0.8611, 0.0721, 0.8483], ["Si", 0.3723, 0.7098, 0.6809], ["Si", 0.0842, 0.2219, 0.8958], ["O", 0.6822, 0.8687, 0.6242], ["O", 0.6006, 0.4506, 0.7762], ["Si", 0.3254, 0.5112, 0.6371], ["O", 0.9961, 0.8323, 0.9111], ["O", 0.0307, 0.8433, 0.6752], ["O", 0.4428, 0.363, 0.7317], ["Nb", 0.6989, 0.9942, 0.6564], ["O", 0.854, 0.9546, 0.8248], ["N", 0.1673, 0.8531, 0.6264], ["N", 0.8932, 0.7019, 0.7894], ["O", 0.3327, 0.6541, 0.6224], ["O", 0.4566, 0.3524, 0.9139], ["O", 0.6804, 0.1441, 0.6698], ["O", 0.7365, 0.2872, 0.7351], ["O", 0.3061, 0.1587, 0.9652], ["Si", 0.9918, 0.6163, 0.7779], ["O", 0.4635, 0.0436, 0.8596], ["Si", 0.5382, 0.6877, 0.7203], ["O", 0.3511, 0.016, 0.8006], ["O", 0.8473, 0.7662, 0.865], ["Si", 0.1333, 0.1697, 0.7902], ["Nb", 0.6493, 0.3773, 0.913], ["O", 0.6792, 0.3393, 0.6273], ["Si", 0.5002, 0.6779, 0.7838], ["N", 0.9762, 0.068, 0.8756], ["Nb", 0.3139, 0.0856, 0.8414], ["Si", 0.8283, 0.4444, 0.7207], ["Si", 0.5893, 0.0598, 0.8809], ["Nb", 0.4284, 0.4953, 0.8955], ["O", 0.2723, 0.7713, 0.6698], ["O", 0.2309, 0.3687, 0.8841], ["O", 0.8687, 0.6947, 0.6268], ["Si", 0.6631, 0.6586, 0.9515], ["O", 0.5097, 0.9268, 0.9051], ["O", 0.0188, 0.0188, 0.9663], ["O", 0.1994, 0.7353, 0.9184], ["O", 0.162, 0.7354, 0.7776], ["O", 0.3296, 0.6664, 0.966], ["O", 0.168, 0.3075, 0.9659], ["Nb", 0.0214, 0.7005, 0.9337], ["Si", 0.5481, 0.4363, 0.7046], ["O", 0.9152, 0.234, 0.8345], ["O", 0.6619, 0.803, 0.9643], ["Si", 0.8354, 0.9792, 0.7175], ["O", 0.2248, 0.162, 0.6843], ["N", 0.9784, 0.4748, 0.6281], ["Si", 0.3597, 0.19, 0.6636], ["O", 0.3528, 0.0346, 0.6701], ["O", 0.1501, 0.1569, 0.9194], ["O", 0.411, 0.5086, 0.7948], ["O", 0.5012, 0.3301, 0.6764], ["O", 0.5448, 0.0317, 0.7544], ["Nb", 0.3897, 0.7931, 0.9328], ["O", 0.9996, 0.9764, 0.6265], ["Si", 0.0102, 0.8387, 0.6407], ["O", 0.7008, 0.4771, 0.8781], ["O", 0.9898, 0.2883, 0.9115], ["O", 0.819, 0.672, 0.9646], ["Si", 0.7062, 0.6074, 0.8592]]}, "definitions": "The barrier for holes is the channel's valence edge less the insulator's, and that for electrons is the insulator's conduction edge less the channel's. By our own rule, the glass's valence edge passes over one filled level for every 20 anions, which in oxides usually puts it 0.2 to 0.7 eV under the highest, and with nitrogen can put it further. Its conduction edge passes over up to as many empty levels that are spread over fewer than ten atoms.", "run_times": ["r²SCAN and HSE06 on the channel's crystal (8 atoms): 8 s on 16 vCPUs (Intel Xeon).", "melt, quench and vibrations of the glass with PET-MAD, 6 runs (110 atoms): 2,064 to 2,409 s each on 4 vCPUs (AMD EPYC).", "r²SCAN relaxation of the glass in the DFT code, 6 runs (110 atoms): 165 to 883 s each on 16 vCPUs (AMD EPYC, Intel Xeon).", "levels of the glass in the DFT code, once with HSE06 and twice with dielectric-dependent PBE0, 6 runs (110 atoms): 174 to 503 s each on 16 vCPUs (AMD EPYC, Intel Xeon).", "melt and quench of the insulator on the channel with PET-MAD, 10 runs (283 atoms): 642 to 3,056 s each on 16 vCPUs (AMD EPYC, Intel Xeon).", "r²SCAN relaxation of the stack in the DFT code, 10 runs (379 atoms): 185 to 253 s each on 16 vCPUs (AMD EPYC)."]}